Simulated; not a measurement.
{"formula": "K3NaVCl6", "space_group": "R-3c", "property": "electric field gradients and quadrupole couplings", "method": {"name": "r²SCAN+U+rVV10 (U = 1 eV on V)", "program": "dft", "known_error": "In our tests on 74 crystals, none a known magnet or with a U, 83 quadrupole couplings lay typically 10% from the measured ones, but small ones can be far off, and in four salts with nearly degenerate d orbitals Fe's Mössbauer splittings were mostly 1.6 to 3 times too large."}, "notes": ["The gradients are for atoms at rest. Vzz is the tensor's principal value of largest size. A coupling is the size of eQVzz/h, for the isotope's tabulated quadrupole moment Q (Stone, IAEA, INDC(NDS)-0833, 2021).", "The gradients are those of the magnetic state, whose order, uneven filling of the orbitals or slight distortion can give a site a gradient or an asymmetry that the structure's symmetry forbids. Where it makes a site's atoms differ, the largest is given. An NQR line leaves out the hyperfine field of that order, which would split it.", "The remaining notes are on the crystal's structure and ground state.", "In our tests on five chlorides and bromides, the gap in r²SCAN with a U was up to 1.5 eV too narrow.", "r²SCAN+U+rVV10 can choose the wrong magnetic order, or give one to a crystal that really has none."], "structure": {"cell": {"a": 11.872, "c": 13.723}, "sites": [["K", "18e", 0.3786, 0, 0.25], ["Na", "6a", 0, 0, 0.25], ["V", "6b", 0, 0, 0], ["Cl", "36f", 0.028, 0.1819, 0.391]], "relaxed_in": "r²SCAN+U+rVV10 (U = 1 eV on V)", "starting_structure": "a guess, made by putting other elements into another crystal's structure, and relaxing or resizing it with learned potentials"}, "values": {"sites": {"K": {"Vzz_1e21_V_per_m2": -0.87, "asymmetry": 0.7, "isotope": "39K", "quadrupole_coupling_size_MHz": 1.27, "highest_NQR_line_MHz": 0.684}, "Na": {"Vzz_1e21_V_per_m2": -0.59, "asymmetry": 0.0, "isotope": "23Na", "quadrupole_coupling_size_MHz": 1.49, "highest_NQR_line_MHz": 0.745}, "V": {"Vzz_1e21_V_per_m2": -0.128, "asymmetry": 0.0, "isotope": "51V", "quadrupole_coupling_size_MHz": 0.161, "highest_NQR_line_MHz": 0.035}, "Cl": {"Vzz_1e21_V_per_m2": 4.85, "asymmetry": 0.22, "Vzz_axis": "towards a neighbouring V", "isotope": "35Cl", "quadrupole_coupling_size_MHz": 9.59, "highest_NQR_line_MHz": 4.83}}}, "ground_state": {"method": "r²SCAN+U+rVV10", "program": "dft", "energy_above_hull_meV_per_atom": 0, "magnetic_order": "antiferromagnetic"}, "notes_on_the_results": {"notes": ["By Löwdin's projections, Cl's p orbital along the axis of Vzz holds 1.84 electrons, and the two across it 1.94 each on average. These counts move charge from anions to cations, so they compare only between sites with like neighbours, and to about 0.03 electron. In our tests an imbalance of under 0.2 electron followed the gradient poorly."]}, "run_times": {"this_property": ["r²SCAN+U+rVV10 single point with electric field gradients (22 atoms, 108 k-points, spin-polarised): 57 s on 16 vCPUs (Intel Xeon).", "r²SCAN+U+rVV10 single point (22 atoms, 108 k-points, spin-polarised): 67 s on 16 vCPUs (Intel Xeon).", "Together these used 33 vCPU-minutes."]}}